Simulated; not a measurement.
{"material": "amorphous Ge₆Se₅₇Te₃₇", "family": "selector and phase-change alloys", "design": {"base": "Se", "second": "Te", "second_percent": 37, "third": "Ge", "third_percent": 6, "fourth": null, "fourth_percent": 0}, "nominal_atomic_percent": {"Ge": 6.0, "Se": 57.0, "Te": 37.0}, "method": "A learned potential (a NEP) made 4 melts of about 100 atoms at 1400 K. The DFT code then cooled them on r²SCAN+rVV10's own forces, from 1200 to 300 K at 14 K/ps under 0.3 GPa, at Γ, with large-core PAW datasets, a cutoff of 300 eV, a smearing of 0.15 eV, steps of 10 fs and a loose convergence of the electrons. It then relaxed the atoms and the volume at 0 K, with its usual datasets. The load was chosen to bring six trial glasses near their measured densities when a learned potential cooled them. So fast a quench leaves more disorder than a real glass has, and the composition may really crystallise or unmix. The DFT code calculated the cells in r²SCAN+rVV10 at Γ, without spin. A cell counts as relaxed if no force is over 0.15 eV/Å. A learned potential proposes how the ions follow a strain or a field, and directions in which it slides are pinned. That can leave one cell's modulus a fifth too high. The moduli are Voigt's averages, an upper bound. Neighbours are counted within 0.4 Å of the sum of their covalent radii but not across four-membered rings, and their means are over the atoms. The mean bond length averages each kind of bond's median. The formation energy is from the elements' crystals, in the same build and at the same cutoff but on their own k-meshes, with no correction. The electrons' responses are plain r²SCAN's. ε∞ and the Born charges are by perturbation theory, on a shifted 2×2×2 mesh. The spectrum is the DFT code's, of independent electrons on a 2×2×2 mesh, with the empty bands raised by HSE06's shift. Tauc's line is fitted where α is 100,000 to 400,000 per cm. The index is at 1550 nm, from that spectrum alone. The index leaves out the defects' absorption, below the Tauc gap or under 0.25 eV in r²SCAN. From that cut up to the foot of the range of Tauc's fit, or to 0.2 eV above the cut if that is higher, ε₂ is capped by a curve of Tauc's form, (1 − cut/E)², which is scaled to meet the spectrum there, so that ε₂ falls to zero with no step. That shape is a choice. The index's standard error holds the cut and the cap still. A nearly gapless cell's index can be a fifth from the others'. In plain r²SCAN the mean gap of the cells is 0.80 eV at Γ, but 0.68 eV on the spectrum's mesh, so a gap at Γ can overstate a cell's band gap.", "check_against_measurements": "None of these values has been checked against measurements.", "density_g_per_cm3": {"mean": 4.826, "standard_error": 0.032, "cells": 4}, "youngs_modulus_gpa": null, "refractive_index": {"mean": 3.251, "standard_error": 0.051, "cells": 4}, "static_dielectric_constant": {"mean": 16.021, "standard_error": 0.899, "cells": 4}, "tauc_gap_ev": {"mean": 1.022, "standard_error": 0.04, "cells": 4}, "mean_coordination": {"mean": 2.185, "standard_error": 0.017, "cells": 4}, "mean_bond_length_angstrom": {"mean": 2.526, "standard_error": 0.002, "cells": 4}, "formation_energy_ev_per_atom": {"mean": 0.04, "standard_error": 0.003, "cells": 4}, "reuss_lower_bound_on_youngs_modulus_gpa": null, "neighbours": {"Ge": {"Se": {"number": 3.667, "median_distance_angstrom": 2.384}, "Te": {"number": 0.333, "median_distance_angstrom": 2.611}}, "Se": {"Ge": {"number": 0.386, "median_distance_angstrom": 2.384}, "Se": {"number": 0.719, "median_distance_angstrom": 2.368}, "Te": {"number": 0.89, "median_distance_angstrom": 2.578}}, "Te": {"Ge": {"number": 0.054, "median_distance_angstrom": 2.611}, "Se": {"number": 1.372, "median_distance_angstrom": 2.578}, "Te": {"number": 0.757, "median_distance_angstrom": 2.779}}}, "spectrum": {"note": "Near and below the gap it includes the defect states that so fast a quench leaves. There one cell's transition can dominate, and so coarse a mesh can exaggerate it.", "photon_energy_ev": [0.5, 1.0, 1.5, 2.0, 2.5, 3.0, 3.5, 4.0], "epsilon_2": [0.0, 0.124, 3.656, 7.224, 10.128, 11.368, 11.128, 9.416]}, "each_cells_hse06_gap_between_levels_at_gamma_ev": [1.038, 1.293, 1.36, 1.061], "hse06_shift_of_the_spectrum_ev": 0.435, "each_cells_refractive_index": [3.242, 3.392, 3.174, 3.19], "notes_on_the_results": {"why_null": "Values of youngs_modulus_gpa and reuss_lower_bound_on_youngs_modulus_gpa that aren't known to be sound are left out.", "remarks": ["HSE06's highest filled and lowest empty levels at Γ may be a defect's.", "HSE06's shift is how much further apart it puts the six levels on each side of the gap, on average, than r²SCAN does.", "Tauc's line is fitted to the cells' mean r²SCAN spectrum of independent electrons, raised by HSE06's shift, where α is 100,000 to 400,000 cm⁻¹.", "The cells that have a spectrum have a mean density of 4.826 g/cm³.", "The index depends on the place and the shape of its cut. With a linear ramp from 0.2 eV below the cut to 0.2 eV above it, in place of the cap, it would be 3.261."]}, "run_times": ["melt and quench on a learned NEP in LAMMPS, and an anneal on PET-MAD-S 1.6, of which only 4 hot melts are used here, 6 runs (100 atoms): 622 to 1,171 s each on 4 vCPUs (AMD EPYC, Intel Xeon).", "r²SCAN+rVV10 dynamics in the DFT code, for one of a quench's four stages, 16 runs (100 atoms): 177 to 249 s each on one H100.", "r²SCAN+rVV10 relaxation, 4 runs (100 atoms): 126 to 367 s each on 8 vCPUs (AMD EPYC).", "r²SCAN optical spectrum and HSE06 levels in the DFT code, 4 runs (100 atoms): 129 to 329 s each on 16 vCPUs (AMD EPYC, Intel Xeon).", "r²SCAN+rVV10 elastic constants in the DFT code, with the ions' moves proposed by the learned potential PET-MAD-S 1.6, 4 runs (100 atoms): 298 to 529 s each on 16 vCPUs (AMD EPYC, Intel Xeon).", "r²SCAN response to a field in the DFT code, 4 runs (100 atoms): 24 to 28 s each on one H100.", "r²SCAN+rVV10 force constants in the DFT code, along moves proposed by the learned potential PET-MAD-S 1.6, 4 runs (100 atoms): 167 to 267 s each on 16 vCPUs (AMD EPYC, Intel Xeon)."]}